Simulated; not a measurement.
{"formula": "NaBaAgH4", "space_group": "P3m1", "property": "electric field gradients and quadrupole couplings", "method": {"name": "r²SCAN", "program": "dft", "known_error": "In our tests on 74 crystals, 83 quadrupole couplings of various elements lay typically 10% from the measured ones, and within 25% four times in five, though small ones can be far off."}, "notes": ["The gradients are for atoms at rest. Vzz is the tensor's principal value of largest size. A coupling is the size of eQVzz/h, for the isotope's tabulated quadrupole moment Q (Stone, IAEA, INDC(NDS)-0833, 2021). A site's number counts its element's sites in the structure's order.", "Our tests had no ²H.", "The remaining notes are on the crystal's structure and ground state.", "The gap in r²SCAN is typically 20 to 30% too narrow, by our tests."], "values": {"sites": {"Na1": {"Vzz_1e21_V_per_m2": -0.8, "asymmetry": 0.0, "Vzz_axis": "along c", "isotope": "23Na", "quadrupole_coupling_size_MHz": 2.02, "highest_NQR_line_MHz": 1.01}, "Na2": {"Vzz_1e21_V_per_m2": -0.184, "asymmetry": 0.0, "Vzz_axis": "along c (towards a neighbouring H)", "isotope": "23Na", "quadrupole_coupling_size_MHz": 0.461, "highest_NQR_line_MHz": 0.231}, "Ba1": {"Vzz_1e21_V_per_m2": -3.6, "asymmetry": 0.0, "isotope": "137Ba", "quadrupole_coupling_size_MHz": 20.5, "highest_NQR_line_MHz": 10.3}, "Ba2": {"Vzz_1e21_V_per_m2": -2.66, "asymmetry": 0.0, "isotope": "137Ba", "quadrupole_coupling_size_MHz": 15.2, "highest_NQR_line_MHz": 7.59}, "Ag1": {"Vzz_1e21_V_per_m2": -3.3, "asymmetry": 0.0}, "Ag2": {"Vzz_1e21_V_per_m2": -5.13, "asymmetry": 0.0}, "H1": {"Vzz_1e21_V_per_m2": 0.73, "asymmetry": 0.0, "isotope": "2H", "quadrupole_coupling_size_MHz": 0.05, "highest_NQR_line_MHz": 0.038}, "H2": {"Vzz_1e21_V_per_m2": 0.78, "asymmetry": 0.0, "isotope": "2H", "quadrupole_coupling_size_MHz": 0.054, "highest_NQR_line_MHz": 0.04}, "H3": {"Vzz_1e21_V_per_m2": 0.5, "asymmetry": 0.18, "isotope": "2H", "quadrupole_coupling_size_MHz": 0.035, "highest_NQR_line_MHz": 0.027}, "H4": {"Vzz_1e21_V_per_m2": 0.59, "asymmetry": 0.24, "isotope": "2H", "quadrupole_coupling_size_MHz": 0.041, "highest_NQR_line_MHz": 0.033}}}, "structure": {"cell": {"a": 5.72, "c": 7.674}, "sites": [["Na", "1a", 0, 0, 0], ["Na", "1b", "1/3", "2/3", 0.1896], ["Ba", "1a", 0, 0, 0.4818], ["Ba", "1c", "2/3", "1/3", 0.8479], ["Ag", "1b", "1/3", "2/3", 0.7128], ["Ag", "1c", "2/3", "1/3", 0.2794], ["H", "1b", "1/3", "2/3", 0.4818], ["H", "1c", "2/3", "1/3", 0.5099], ["H", "3d", 0.1619, 0.8381, 0.7973], ["H", "3d", 0.8318, 0.1682, 0.1794]], "relaxed_in": "r²SCAN", "starting_structure": "a calculated one, made by putting other elements into a structure from the Materials Project or the Crystallography Open Database and relaxing it with the learned potential PET-OMat"}, "ground_state": {"method": "r²SCAN", "program": "dft", "energy_above_hull_meV_per_atom": 36, "magnetic_order": "none"}, "run_times": {"this_property": ["r²SCAN single point with electric field gradients (14 atoms, 240 k-points): 20 s on 4 vCPUs (Intel Xeon)."]}}